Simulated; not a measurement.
{"formula": "La2InGe2", "space_group": "P4/mbm", "property": "shifts of the vibrations at Γ with pressure", "method": {"name": "harmonic modes at Γ, from force constants by perturbation theory in r²SCAN, in cells with 2% less and more volume, with the shape and atoms relaxed", "program": "The DFT code, with our own scripts for the modes and their slopes", "known_error": "In our only test on a metal, Sb, the slope was nearly twice the measured one, while in 14 insulators without moments, half of 62 measured slopes, all under 10 cm⁻¹ per GPa, were met within 0.4."}, "notes": ["A Grüneisen parameter is −d ln ν/d ln V, and a slope is that times the frequency over the bulk modulus, both at zero pressure and 0 K.", "In our tests, two codes' Grüneisen parameters differed by up to 0.15 for lines above 170 cm⁻¹, and mostly by up to 0.4 for those from 90 to 150, and none under 90 was compared. For a line near 90 cm⁻¹ that pressure softens fast, they were −5.9 and −4.4.", "In our tests on 20 non-magnetic metals in r²SCAN, 1.5 times the k-points along each axis changed the highest line's Grüneisen parameter by 3% or less in 18, and by 10 and 14% in the other two.", "The k-points can move a metal's low modes far: in our tests a denser mesh raised one by half in one metal, and made a large imaginary one real in another."], "caution": "Some of these results are doubtful; see the notes after them.", "values": {"highest_mode_slope_cm-1_per_GPa": 3.4, "highest_mode_gruneisen_parameter": 0.95, "least_gruneisen_parameter_of_modes_from_50_cm-1": 0.5, "modes": [{"frequency_cm-1": 65, "symmetry": "B1g", "allowed_in": "Raman", "gruneisen_parameter": 1.6, "slope_cm-1_per_GPa": 1.7, "kinetic_energy_and_motion": "La 90%"}, {"frequency_cm-1": 71, "symmetry": "Eu", "allowed_in": "infrared", "gruneisen_parameter": 2.4, "slope_cm-1_per_GPa": 2.9, "kinetic_energy_and_motion": "In 44%, La 35%, Ge 21%"}, {"frequency_cm-1": 72, "symmetry": "A1u", "allowed_in": "neither Raman nor infrared", "gruneisen_parameter": 1.4, "slope_cm-1_per_GPa": 1.7, "kinetic_energy_and_motion": "In 100%"}, {"frequency_cm-1": 72, "symmetry": "A2u", "allowed_in": "infrared", "gruneisen_parameter": 1.3, "slope_cm-1_per_GPa": 1.5, "kinetic_energy_and_motion": "In 78%"}, {"frequency_cm-1": 77, "symmetry": "Eu", "allowed_in": "infrared", "gruneisen_parameter": 2.7, "slope_cm-1_per_GPa": 3.5, "kinetic_energy_and_motion": "In 94%"}, {"frequency_cm-1": 86, "symmetry": "A2g", "allowed_in": "neither Raman nor infrared", "gruneisen_parameter": 0.5, "slope_cm-1_per_GPa": 0.7, "kinetic_energy_and_motion": "La 55%, Ge 45%"}, {"frequency_cm-1": 97, "symmetry": "Eg", "allowed_in": "Raman", "gruneisen_parameter": 1.9, "slope_cm-1_per_GPa": 3.0, "kinetic_energy_and_motion": "La 84%, Ge 16%"}, {"frequency_cm-1": 99, "symmetry": "Eu", "allowed_in": "infrared", "gruneisen_parameter": 1.9, "slope_cm-1_per_GPa": 3.1, "kinetic_energy_and_motion": "Ge 46%, La 30%, In 24%"}, {"frequency_cm-1": 102, "symmetry": "B1u", "allowed_in": "neither Raman nor infrared", "gruneisen_parameter": 2.3, "slope_cm-1_per_GPa": 3.9, "kinetic_energy_and_motion": "La 87%"}, {"frequency_cm-1": 108, "symmetry": "A1g", "allowed_in": "Raman", "gruneisen_parameter": 1.3, "slope_cm-1_per_GPa": 2.3, "kinetic_energy_and_motion": "La 94%"}, {"frequency_cm-1": 122, "symmetry": "Eu", "allowed_in": "infrared", "gruneisen_parameter": 1.8, "slope_cm-1_per_GPa": 3.6, "kinetic_energy_and_motion": "Ge 68%, La 24%; shifts Ge₂ groups"}, {"frequency_cm-1": 123, "symmetry": "B1g", "allowed_in": "Raman", "gruneisen_parameter": 1.7, "slope_cm-1_per_GPa": 3.5, "kinetic_energy_and_motion": "Ge 90%; turns Ge₂ groups"}, {"frequency_cm-1": 123, "symmetry": "A2g", "allowed_in": "neither Raman nor infrared", "gruneisen_parameter": 2.0, "slope_cm-1_per_GPa": 4.2, "kinetic_energy_and_motion": "Ge 55%, La 45%; turns Ge₂ groups"}, {"frequency_cm-1": 135, "symmetry": "B2g", "allowed_in": "Raman", "gruneisen_parameter": 1.4, "slope_cm-1_per_GPa": 3.0, "kinetic_energy_and_motion": "La 100%"}, {"frequency_cm-1": 136, "symmetry": "Eg", "allowed_in": "Raman", "gruneisen_parameter": 1.7, "slope_cm-1_per_GPa": 3.9, "kinetic_energy_and_motion": "Ge 84%, La 16%; turns Ge₂ groups"}, {"frequency_cm-1": 142, "symmetry": "Eu", "allowed_in": "infrared", "gruneisen_parameter": 2.0, "slope_cm-1_per_GPa": 4.6, "kinetic_energy_and_motion": "La 58%, Ge 34%; stretches La–Ge"}, {"frequency_cm-1": 146, "symmetry": "B1u", "allowed_in": "neither Raman nor infrared", "gruneisen_parameter": 1.5, "slope_cm-1_per_GPa": 3.6, "kinetic_energy_and_motion": "Ge 87%; shifts Ge₂ groups"}, {"frequency_cm-1": 168, "symmetry": "A2u", "allowed_in": "infrared", "gruneisen_parameter": 1.8, "slope_cm-1_per_GPa": 5.0, "kinetic_energy_and_motion": "Ge 61%, La 39%; shifts Ge₂ groups"}, {"frequency_cm-1": 210, "symmetry": "A1g", "allowed_in": "Raman", "gruneisen_parameter": 1.11, "slope_cm-1_per_GPa": 3.8, "kinetic_energy_and_motion": "Ge 94%; stretches Ge–Ge"}, {"frequency_cm-1": 218, "symmetry": "B2g", "allowed_in": "Raman", "gruneisen_parameter": 0.95, "slope_cm-1_per_GPa": 3.4, "kinetic_energy_and_motion": "Ge 100%; stretches Ge–Ge"}], "bulk_modulus_GPa": 61, "percent_change_of_axes_for_1_percent_of_volume": {"a": 0.41, "c": 0.18}}, "structure": {"cell": {"a": 7.727, "c": 4.446}, "sites": [["La", "4g", 0.181, 0.681, 0], ["In", "2b", 0, 0, 0.5], ["Ge", "4h", 0.3849, 0.8849, 0.5]], "relaxed_in": "r²SCAN", "starting_structure": "a calculated one from the Materials Project"}, "ground_state": {"method": "r²SCAN", "program": "dft", "energy_above_hull_meV_per_atom": 0, "magnetic_order": "none"}, "notes_on_the_results": {"notes": ["If it's really a metal, free electrons largely hide the infrared lines.", "A separate calculation of its harmonic spectrum, by frozen waves, found no imaginary mode at its own wavevectors.", "The remaining notes are on the crystal's structure and ground state.", "Learned potentials relaxed some other structures of this formula and put them higher, and DFT didn't calculate them, so one may still be lower."]}, "run_times": {"this_property": ["r²SCAN relaxation in a fixed cell, 5 runs (10 atoms, 350 k-points): from 9 s (1 step) to 16 s (3 steps) on 16 vCPUs (AMD EPYC), summing to 59 s.", "r²SCAN DFPT Γ-point phonons with their ground state, 3 runs (10 atoms, 350 k-points): 8.7 to 11 min each on 16 vCPUs, summing to 30 min.", "Together these used 8.2 vCPU-hours."]}}